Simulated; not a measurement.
{"series": "Loss of an alkene from X in SiMe3X, in the gas", "what_changes": "the ligand X", "about": "These values are gathered from the members' own records, and the series may have further members that aren't given here. A pair of members is compared in the methods that have both. The methods disagree on it if two put it in opposite orders, each by more than any stated margin, and it's otherwise too close to tell if one is within that margin. Signs are counted likewise. A percentage is null where the mean size is within the margin. Agreement between methods doesn't show that they're right.", "quantities": [{"quantity": "the reaction's enthalpy at 298 K, in kJ/mol", "methods_and_checks": ["Single points, in Gaussian bases, on PBE0-D3(BJ) structures, with shared vibrational and spin–orbit terms. CCSD(T) is in a triple-zeta basis, with MP2's correction to quadruple zeta. A member may never have been made. The check that follows covers only the members that are marked as within it. On 16 measured enthalpies of reductive elimination (of H2, CH4, SiH4 or a halogen, mostly from groups 13 and 14), ωB97M-V is off by a mean of 11 kJ/mol (3.7%), and passes the marks that were set beforehand."], "members": [{"member": "SiMe3(NHEt) (X = NHEt, ethylamido)", "ωB97M-V": 65.6, "PBE0-D3(BJ)": 80.0, "r²SCAN-D4": 69.6, "ωB97M(2)": 66.9, "CCSD(T)": 61.6}, {"member": "SiMe3(NHiPr) (X = NHiPr, isopropylamido)", "ωB97M-V": 66.5, "PBE0-D3(BJ)": 76.6, "r²SCAN-D4": 67.5, "ωB97M(2)": 68.4, "CCSD(T)": 64.4}, {"member": "SiMe3(NHtBu) (X = NHtBu, tert-butylamido)", "ωB97M-V": 60.7, "PBE0-D3(BJ)": 65.8, "r²SCAN-D4": 58.0, "ωB97M(2)": 62.3, "CCSD(T)": 59.7}, {"member": "SiMe3(NEtMe) (X = NEtMe, ethylmethylamido)", "ωB97M-V": 75.9, "PBE0-D3(BJ)": 89.0, "r²SCAN-D4": 79.5, "ωB97M(2)": 77.6, "CCSD(T)": 72.5}, {"member": "SiMe3(NEt2) (X = NEt2, diethylamido)", "ωB97M-V": 73.1, "PBE0-D3(BJ)": 85.6, "r²SCAN-D4": 76.0, "ωB97M(2)": 74.8, "CCSD(T)": 69.8}, {"member": "SiMe3(NiPr2) (X = NiPr2, diisopropylamido)", "ωB97M-V": 55.0, "PBE0-D3(BJ)": 62.1, "r²SCAN-D4": 52.2, "ωB97M(2)": 55.9, "CCSD(T)": 53.1}, {"member": "SiMe3(OEt) (X = OEt, ethoxo)", "ωB97M-V": 57.3, "PBE0-D3(BJ)": 69.3, "r²SCAN-D4": 62.6, "ωB97M(2)": 58.4, "CCSD(T)": 52.2}, {"member": "SiMe3(OiPr) (X = OiPr, isopropoxo)", "ωB97M-V": 62.6, "PBE0-D3(BJ)": 70.1, "r²SCAN-D4": 65.1, "ωB97M(2)": 63.9, "CCSD(T)": 59.2}, {"member": "SiMe3(OtBu) (X = OtBu, tert-butoxo)", "ωB97M-V": 58.6, "PBE0-D3(BJ)": 61.3, "r²SCAN-D4": 57.9, "ωB97M(2)": 58.8, "CCSD(T)": 55.5}, {"member": "SiMe3(StBu) (X = StBu, tert-butanethiolato)", "ωB97M-V": 65.7, "PBE0-D3(BJ)": 73.3, "r²SCAN-D4": 65.3, "ωB97M(2)": 68.8, "CCSD(T)": 66.6}], "agreement": {"margin": 4.0, "all methods": {"on_each_member's_sign": {"agree": 10, "disagree": 0}, "on_each_pair's_order": {"agree": 26, "disagree": 2, "too_close_to_tell": 17}}, "PBE0-D3(BJ) against ωB97M-V": {"on_each_member's_sign": {"agree": 10, "disagree": 0}, "on_each_pair's_order": {"agree": 28, "disagree": 0, "too_close_to_tell": 17}, "mean_difference": 9.21, "mean_absolute_difference_as_percent_of_the_mean_size": 14.4, "mean_absolute_difference_in_changes_between_members_as_percent_of_their_mean_size": 57.4}, "r²SCAN-D4 against ωB97M-V": {"on_each_member's_sign": {"agree": 10, "disagree": 0}, "on_each_pair's_order": {"agree": 29, "disagree": 0, "too_close_to_tell": 16}, "mean_difference": 1.27, "mean_absolute_difference_as_percent_of_the_mean_size": 4.0, "mean_absolute_difference_in_changes_between_members_as_percent_of_their_mean_size": 42.9}, "ωB97M(2) against ωB97M-V": {"on_each_member's_sign": {"agree": 10, "disagree": 0}, "on_each_pair's_order": {"agree": 31, "disagree": 0, "too_close_to_tell": 14}, "mean_difference": 1.48, "mean_absolute_difference_as_percent_of_the_mean_size": 2.3, "mean_absolute_difference_in_changes_between_members_as_percent_of_their_mean_size": 10.6}, "CCSD(T) against ωB97M-V": {"on_each_member's_sign": {"agree": 10, "disagree": 0}, "on_each_pair's_order": {"agree": 29, "disagree": 0, "too_close_to_tell": 16}, "mean_difference": -2.64, "mean_absolute_difference_as_percent_of_the_mean_size": 4.4, "mean_absolute_difference_in_changes_between_members_as_percent_of_their_mean_size": 24.3}}}, {"quantity": "the saddle point's enthalpy over the separate reactants at 298 K, in kJ/mol", "methods_and_checks": ["Single points, in Gaussian bases, on PBE0-D3(BJ) structures, with shared vibrational and spin–orbit terms. CCSD(T) is in a triple-zeta basis, with MP2's correction to quadruple zeta. A member may never have been made. The check that follows covers only the members that are marked as within it. A check on 9 measured activation energies (of β-hydride elimination from alkyls of B, Al and Ga, and of the decay of SiH4, Si2H6 and GeH4) missed its marks, as only 5 gave a saddle in PBE0. With ωB97M-V added for such saddles, 9 of the same cases give one, and ωB97M-V is off by a mean of 10 kJ/mol (6.3%), and most on Si2H6, whose saddle lies under its products. Its changes between like molecules are 83% off, and too few are clear for a verdict."], "members": [{"member": "SiMe3(NHEt) (X = NHEt, ethylamido)", "ωB97M-V": 284.3, "PBE0-D3(BJ)": 277.9, "r²SCAN-D4": 274.2, "ωB97M(2)": 287.1, "CCSD(T)": 287.0}, {"member": "SiMe3(NHiPr) (X = NHiPr, isopropylamido)", "ωB97M-V": 286.0, "PBE0-D3(BJ)": 280.0, "r²SCAN-D4": 276.0, "ωB97M(2)": 288.8, "CCSD(T)": 288.8}, {"member": "SiMe3(NHtBu) (X = NHtBu, tert-butylamido)", "ωB97M-V": 293.4, "PBE0-D3(BJ)": 286.4, "r²SCAN-D4": 282.5, "ωB97M(2)": 296.5, "CCSD(T)": 296.6}, {"member": "SiMe3(NEtMe) (X = NEtMe, ethylmethylamido)", "ωB97M-V": 273.4, "PBE0-D3(BJ)": 269.0, "r²SCAN-D4": 263.9, "ωB97M(2)": 275.0, "CCSD(T)": 274.7}, {"member": "SiMe3(NEt2) (X = NEt2, diethylamido)", "ωB97M-V": 276.5, "PBE0-D3(BJ)": 272.1, "r²SCAN-D4": 267.4, "ωB97M(2)": 278.6, "CCSD(T)": 278.3}, {"member": "SiMe3(NiPr2) (X = NiPr2, diisopropylamido)", "ωB97M-V": 279.2, "PBE0-D3(BJ)": 273.6, "r²SCAN-D4": 267.6, "ωB97M(2)": 281.1, "CCSD(T)": 281.0}, {"member": "SiMe3(OEt) (X = OEt, ethoxo)", "ωB97M-V": 267.0, "PBE0-D3(BJ)": 262.9, "r²SCAN-D4": 248.5, "ωB97M(2)": 268.5, "CCSD(T)": 270.3}, {"member": "SiMe3(OiPr) (X = OiPr, isopropoxo)", "ωB97M-V": 258.3, "PBE0-D3(BJ)": 251.9, "r²SCAN-D4": 236.3, "ωB97M(2)": 259.9, "CCSD(T)": 263.0}, {"member": "SiMe3(OtBu) (X = OtBu, tert-butoxo)", "ωB97M-V": 239.6, "PBE0-D3(BJ)": 231.3, "r²SCAN-D4": 215.2, "ωB97M(2)": 241.0, "CCSD(T)": 246.1}, {"member": "SiMe3(StBu) (X = StBu, tert-butanethiolato)", "ωB97M-V": 233.7, "PBE0-D3(BJ)": 216.7, "r²SCAN-D4": 197.2, "ωB97M(2)": 239.7, "CCSD(T)": 239.3}], "agreement": {"margin": 4.0, "all methods": {"on_each_member's_sign": {"agree": 10, "disagree": 0}, "on_each_pair's_order": {"agree": 40, "disagree": 0, "too_close_to_tell": 5}}, "PBE0-D3(BJ) against ωB97M-V": {"on_each_member's_sign": {"agree": 10, "disagree": 0}, "on_each_pair's_order": {"agree": 42, "disagree": 0, "too_close_to_tell": 3}, "mean_difference": -6.96, "mean_absolute_difference_as_percent_of_the_mean_size": 2.6, "mean_absolute_difference_in_changes_between_members_as_percent_of_their_mean_size": 15.4}, "r²SCAN-D4 against ωB97M-V": {"on_each_member's_sign": {"agree": 10, "disagree": 0}, "on_each_pair's_order": {"agree": 41, "disagree": 0, "too_close_to_tell": 4}, "mean_difference": -16.3, "mean_absolute_difference_as_percent_of_the_mean_size": 6.0, "mean_absolute_difference_in_changes_between_members_as_percent_of_their_mean_size": 42.3}, "ωB97M(2) against ωB97M-V": {"on_each_member's_sign": {"agree": 10, "disagree": 0}, "on_each_pair's_order": {"agree": 41, "disagree": 0, "too_close_to_tell": 4}, "mean_difference": 2.48, "mean_absolute_difference_as_percent_of_the_mean_size": 0.9, "mean_absolute_difference_in_changes_between_members_as_percent_of_their_mean_size": 6.0}, "CCSD(T) against ωB97M-V": {"on_each_member's_sign": {"agree": 10, "disagree": 0}, "on_each_pair's_order": {"agree": 42, "disagree": 0, "too_close_to_tell": 3}, "mean_difference": 3.37, "mean_absolute_difference_as_percent_of_the_mean_size": 1.3, "mean_absolute_difference_in_changes_between_members_as_percent_of_their_mean_size": 8.7}}}]}